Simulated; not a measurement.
{"formula": "Tm3U2O10", "space_group": "C2/m", "property": "orbital make-up of the electronic states", "method": {"name": "r²SCAN+U (U = 1 eV on uranium), with Löwdin's projections of the states", "program": "our DFT code", "known_error": "We haven't tested it with a U on an f shell, and without a U another choice of orbitals often changes a share by 10 to 60% of itself, and typically moves a centre by 0.1 eV, or by 0.3 for an early metal's d and 0.7 for a metal's p."}, "notes": ["Our DFT code projects the states on free atoms' orbitals, made orthogonal by Löwdin's method, and our own script averages over energy, so counts and shares are approximate.", "A shell's centre is the mean energy of the middle 80% of its filled states, over all its element's atoms, and its marks are the means around their 10% and 90% points. Its count includes its share of the bonds, so a formally empty shell has one too.", "What a shell has below the lowest energy that is counted, as in the 2s bands of N, O and F, is left out, so its count can be short.", "Energies are from the valence-band top, and states are counted down to −12 eV. A shell may have gaps between its marks, so its centre is a mean and needn't be a level. Weight in a distant band can pull a mark far out, and the centre too.", "The U lowers the filled states of the shell that it acts on and raises the empty ones, so these figures depend on its size.", "In reality the 5f states of U are much changed by spin–orbit coupling and by correlation, which are left out, so their figures are only a rough guide.", "The shares of the highest filled and the lowest empty state are means over any states that are degenerate with them. Those within 0.3 eV can differ, since a flatter band nearby can outweigh that state.", "The rest of the states lies in shells that aren't named, such as most elements' outer s, or in no orbital, as between the atoms. Most metals' empty p shells aren't projected on, so their neighbours' counts and shares take in part of that weight.", "The d shells of Tm and U are wide enough to take in part of the neighbours' states, so their weight in the filled states can be too high.", "The remaining notes are on the crystal's structure and ground state.", "Tm is calculated as trivalent, with its 4f electrons held in the core, so their moment and levels are left out. Its PAW file is pslibrary's, regenerated with an added f projector that was set by agreement with VASP.", "Tm's empty 4f level may really lie below the conduction band, and narrow the gap.", "The ground state's moments on uranium are the spins alone, without the orbital moments that spin–orbit coupling brings. The real moments on uranium, and their order, may be quite different, or they may vanish.", "The ground state's band edges weren't searched for again with spin–orbit coupling, so its gap with that may be too wide. VASP's runs for spin–orbit coupling didn't start from the ground state's filling of the orbitals, and with a U they may have ended in others.", "In our tests on UO₂, CeO₂ and CeF₃, the gap in r²SCAN+U was about 1 to 3 eV too narrow (against the measured gaps in Chen and Kaltsoyannis, J. Phys. Chem. C 126, 11426, 2022; Lukens et al., Chemical Science, 2023; and Itoh et al., Journal of Luminescence, 2009).", "The ground state's values with spin–orbit coupling are our DFT code's without it, plus the changes that VASP finds in r²SCAN+U, since our DFT code can't add it with our PAW files that hold 4f electrons in the core.", "r²SCAN+U can choose the wrong magnetic order, or give one to a crystal that really has none."], "caution": "The crystal's structure or ground state is in some doubt; see the notes after the results.", "structure": {"cell": {"a": 11.579, "b": 5.267, "c": 8.231, "beta": 133.39}, "sites": [["Tm", "2a", 0, 0, 0], ["Tm", "4i", 0.3966, 0, 0.5962], ["U", "4i", 0.1987, 0, 0.795], ["O", "4h", 0, 0.2387, 0.5], ["O", "8j", 0.1029, 0.2497, 0.8941], ["O", "8j", 0.2027, 0.2549, 0.2933]], "relaxed_in": "r²SCAN+U (U = 1 eV on uranium)", "starting_structure": "a guess, made by putting other elements into another crystal's structure, and relaxing or resizing it with learned potentials"}, "values": {"filled_shells": {"Tm 5d": {"electrons_per_atom": 1.1, "centre_eV": -4.26, "lower_mark_eV": -5.6, "upper_mark_eV": -2.4}, "U 6d": {"electrons_per_atom": 1.5, "centre_eV": -5.03, "lower_mark_eV": -5.9, "upper_mark_eV": -3.2}, "U 5f": {"electrons_per_atom": 2.4, "centre_eV": -2.73, "lower_mark_eV": -4.6, "upper_mark_eV": -0.1}, "O 2p": {"electrons_per_atom": 4.7, "centre_eV": -3.57, "lower_mark_eV": -5.4, "upper_mark_eV": -2.0}}, "shares_within_0.3_eV_of_the_valence_band_top_percent": {"U 5f": 89, "O 2p": 8, "Tm 5d": 1, "the rest": 2}, "shares_within_0.3_eV_of_the_conduction_band_bottom_percent": {"U 5f": 75, "O 2p": 20, "Tm 5d": 1, "U 6d": 1, "the rest": 3}, "shares_of_the_highest_filled_state_percent": {"U 5f": 85, "O 2p": 13, "the rest": 2}, "shares_of_the_lowest_empty_state_percent": {"U 5f": 81, "O 2p": 14, "Tm 5d": 2, "U 6d": 1, "the rest": 3}, "other_spins_edge_below_the_valence_band_top_eV": 1.37, "other_spins_edge_above_the_conduction_band_bottom_eV": 0.93, "top_and_bottom_have_opposite_spins": false}, "ground_state": {"method": "r²SCAN+U", "program": "our DFT code", "energy_above_hull_meV_per_atom": 5, "magnetic_order_without_4f_moments": "ferromagnetic", "kind_of_order_is_decided_in_this_method": false}, "notes_on_the_results": {"notes": ["The remaining notes are on the crystal's structure and ground state.", "The magnetic order is undecided, since the lowest states are too close to rank with confidence.", "The electrons with a U may settle in several states, and this is the lowest that a search found in this cell."]}, "run_times": {"this_property": ["Our DFT code, r²SCAN+U single point with density of states (15 atoms, 7×7×7 k-mesh, 13×13×13 k-mesh for the density of states, spin-polarised): 2.9 min on 16 vCPUs (Intel Xeon)."]}}